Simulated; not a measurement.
{"formula": "Y2RuZn4", "space_group": "P4/nmm", "property": "orbital make-up of the electronic states", "method": {"name": "r²SCAN, with Löwdin's projections of the states", "program": "our DFT code", "known_error": "In our tests on 61 crystals, our DFT code and VASP agreed within 0.05 eV on a centre and 1 point on a share nine times in ten, but another choice of orbitals often changes a share by 10 to 60% of itself, and typically moves a centre by 0.1 eV, or by 0.3 for an early metal's d and 0.7 for a metal's p."}, "notes": ["Our DFT code projects the states on free atoms' orbitals, made orthogonal by Löwdin's method, and our own script averages over energy, so counts and shares are approximate.", "A shell's centre is the mean energy of the middle 80% of its filled states, over all its element's atoms, and its marks are the means around their 10% and 90% points. Its count includes its share of the bonds, so a formally empty shell has one too.", "In our tests against measurement (in arXiv:1505.05245 and arXiv:2007.11150), r²SCAN put the d states of Zn and Cd 1.6 to 3.2 eV too high.", "Energies are from the Fermi level, and states are counted down to −12 eV, or −17 for Y 4d and Zn 3d. A shell may have gaps between its marks, so its centre is a mean and needn't be a level. Weight in a distant band can pull a mark far out, and the centre too.", "Densities of states are of both spins, and are converged to about 5%, except beside narrow peaks and in dips. Those at the Fermi level are averaged over about 0.1 eV, so beside a steep edge they take in its tail.", "The d shell of Y is wide enough to take in part of the neighbours' states, so its weight in the filled states and at the Fermi level can be too high."], "caution": "Some of these results are doubtful; see the notes after them.", "structure": {"origin_choice": 2, "cell": {"a": 6.907, "c": 5.285}, "sites": [["Y", "2a", 0.75, 0.25, 0], ["Y", "2c", 0.25, 0.25, 0.2298], ["Ru", "2b", 0.75, 0.25, 0.5], ["Zn", "8j", 0.0636, 0.0636, 0.7051]], "relaxed_in": "r²SCAN", "starting_structure": "a calculated one, made by putting other elements into a structure from the Materials Project or the Crystallography Open Database and relaxing it with the learned potential PET-OMat"}, "values": {"filled_shells": {"Y 4d": {"electrons_per_atom": 2.6, "centre_eV": -2.09, "lower_mark_eV": -5.6, "upper_mark_eV": -0.5}, "Ru 4d": {"electrons_per_atom": 7.8, "centre_eV": -1.84, "lower_mark_eV": -3.8, "upper_mark_eV": -0.8}, "Zn 3d": {"electrons_per_atom": 9.9, "centre_eV": -7.34, "lower_mark_eV": -7.7, "upper_mark_eV": -6.9}}, "states_at_the_fermi_level_per_eV_per_atom": 0.13, "mean_states_per_eV_per_atom_in_ranges_from_the_fermi_level": {"−1.5 to 0 eV": 0.71, "−0.3 to 0 eV": 0.19, "0 to 0.3 eV": 0.16, "0 to 1.5 eV": 0.47}, "shares_at_the_fermi_level_percent": {"Y 4d": 31, "Ru 4d": 25, "Zn 3d": 1, "the rest": 42}, "states_at_the_fermi_level_per_eV_per_atom_of_its_element": {"Y 4d": 0.15, "Ru 4d": 0.24, "Zn 3d": 0.003}}, "ground_state": {"method": "r²SCAN", "program": "our DFT code", "energy_above_hull_meV_per_atom": 0, "magnetic_order": "none"}, "notes_on_the_results": {"notes": ["Within 1.5 eV of the Fermi level the density of states, per eV and atom and averaged over about 0.1 eV, is highest (1.11) at −1.10 eV. It stays above half of that from −2.03 to −0.33 eV, which reaches beyond those 1.5 eV. Within 1.5 eV of the Fermi level it is lowest (0.13) at the Fermi level.", "The rest of the states lies in shells that aren't named, such as most elements' outer s, or in no orbital, as between the atoms. At the Fermi level it is so large that the named shells are a poor description. Most metals' empty p shells aren't projected on, so their neighbours' counts and shares take in part of that weight."]}, "run_times": {"this_property": ["Our DFT code, r²SCAN single point with density of states (14 atoms, 175 k-points, 1,300-point k-mesh for the density of states): 23 s on 16 vCPUs (AMD EPYC)."]}}